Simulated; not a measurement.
{"reaction": "TeMe(tBu) → TeMe + tBu", "what": "Loss of tBu from (tert-butyl)(methyl)tellurium as a radical, in the gas", "ligands": {"Me": "methyl", "tBu": "tert-butyl"}, "about": "Each species is calculated as one uncharged molecule in vacuum, in its lowest form found, whatever its form in a real solid, liquid or vapour. Molecules are chosen to fill series, and some have never been made.", "series": ["Loss of tBu from MMe(tBu) as a radical, in the gas", "Loss of X from TeMeX as a radical, in the gas", "Loss of tBu from Te(tBu)Z as a radical, in the gas"], "method": {"program": "The DFT code, in Gaussian basis sets, with all electrons and scalar relativity (X2C).", "structures": "Shapes, conformers and spins were searched with the learned potential OrbMol-v2. The lowest few of each spin were then relaxed in PBE0-D3(BJ), which also gave the harmonic vibrations. That used x2c-TZVPPall on C and H, and the energies' basis on other atoms.", "energies": "Single points on those structures, each with a search for lower electronic states, in x2c-TZVPPall (quadruple zeta from K on) with added diffuse functions, and with no counterpoise correction. Open shells are unrestricted, and so is a singlet where that lowers it. Each species has the spin that is lowest in ωB97M-V, which is the main method. ωB97M(2) is a double hybrid.", "CCSD(T)": "On restricted Hartree–Fock orbitals, in x2c-TZVPPall, plus MP2's change on going to x2c-QZVPPall with added diffuse functions. Hf to Hg instead have cc-pwCVTZ-PP and cc-pwCVQZ-PP, with core potentials. The valence is correlated, with any shells just under it, and the rest is frozen. It isn't extrapolated to a complete basis.", "thermal_terms": "An ideal gas at 1 bar, of rigid rotors with PBE0-D3(BJ)'s unscaled harmonic vibrations. The entropy of modes under about 100 cm⁻¹ is damped by Grimme's formula. Only one conformer counts, so entropies and free energies of floppy molecules are rough. All the methods share these terms, and the spin–orbit shift.", "charges_and_bond_orders": "Intrinsic charges and spin populations come from the DFT code's own form of intrinsic atomic orbitals, and bond orders are Wiberg–Mayer indices in similar orbitals.", "spin_orbit_coupling": "Its shift is that of self-consistent two-component PBE0, in a triple-zeta basis with spin–orbit core potentials on heavy atoms. A light degenerate radical has its first-order lowering instead, and a free F, Cl or Br atom has its hydride's shift plus that lowering (an atom's from the DFT code's built-in PBE atom)."}, "check_against_measurements": "On 36 measured main-group bond enthalpies (nearly all to H, halogens or alkyls, and none of them to Ga or In), ωB97M-V is off by a mean of 10 kJ/mol (3.1%), and passes the marks that were set beforehand. Its changes between like molecules are 18% off, and 40 of the 40 clear ones have the right sign. The other methods' mean errors are PBE0-D3(BJ) 4.7% on 39, r²SCAN-D4 5.4% on 39, ωB97M(2) 3.3%, CCSD(T) 3.3% on 38. Cases that the two ωB97M functionals were probably fitted to don't count for those.", "check_of_the_search": "Of 139 random reactions that were searched again, with 2.5 times the effort and other random starts, 0 of 263 species and 2 of 32 saddles came out over 4 kJ/mol lower. The largest fall in a barrier was 41 kJ/mol (13%). The reaction enthalpies moved by a mean of 0.1 kJ/mol (0.04%). That leaves out 1 whose repeat hadn't ended.", "doubts": ["TeMe has a degenerate ground state, whose spin–orbit lowering (about 22 kJ/mol to first order) is treated only roughly, and may be missed in part or wholly. Every method shares that error."], "products_less_reactants": {"enthalpy_at_298_K_kJ_per_mol": {"ωB97M-V": 191.7, "PBE0-D3(BJ)": 185.6, "r²SCAN-D4": 170.2, "ωB97M(2)": 207.2, "CCSD(T)": 206.9}, "agreement": "The 5 values agree on its sign. They span 37 kJ/mol, or 19% of ωB97M-V's.", "its_parts_kJ_per_mol": {"ωB97M-V electronic energy": 229.1, "spin–orbit shift": -23.3, "PBE0-D3(BJ) zero-point energy": -17.4, "heating to 298 K": 3.4}, "PBE0-D3(BJ)_entropy_at_298_K_J_per_mol_K": 182, "ωB97M-V_Gibbs_energy_at_1_bar_kJ_per_mol": {"298 K": 137, "500 K": 100, "700 K": 64}, "D3(BJ)_dispersion's_part_of_PBE0's_value_kJ_per_mol": 17.9}, "the_broken_bond_in_PBE0-D3(BJ)": {"ligand": "tBu", "distances_Å": {"Te–C": 2.185}, "bond_order": 0.91, "relaxed_force_constant_N_per_m": 177, "ligand's_intrinsic_charge_e": -0.08, "ligand's_Bader_charge_e": -0.15, "electronic_energy_to_part_the_unrelaxed_fragments_kJ_per_mol": 251, "their_relaxation_afterwards_kJ_per_mol": {"the rest": 0, "the ligand": -29}}, "ceilings_on_the_rate": {"method": "A rough ceiling, as no path was searched: the equilibrium constant, times the rate at which the two products would rejoin if every collision of hard spheres 5 Å across did so, and at most kT/h. A barrier to rejoining, a change of spin or the need to line up makes the real rate lower, perhaps by powers of ten. It's the forward rate alone, in the high-pressure limit, so a small molecule at a reactor's pressure can be far slower, and a surface far faster. The rates aren't checked against measurements, and an error of 10 kJ/mol changes one 8-fold at 300 °C. The methods share their entropies, whose error can be tenfold too, and isn't in the spread.", "200 °C": {"log10_of_the_rate_per_s": {"ωB97M-V": -1.8, "PBE0-D3(BJ)": -1.1, "r²SCAN-D4": 0.5, "ωB97M(2)": -3.5, "CCSD(T)": -3.5}, "spread_across_methods_in_powers_of_ten": 4.1, "in_ωB97M-V": {"set_by": "the products' parting", "ΔH_kJ_per_mol": 190, "log10_of_the_prefactor_of_exp(−ΔH/RT)_per_s": 19.2}}, "300 °C": {"log10_of_the_rate_per_s": {"ωB97M-V": 1.8, "PBE0-D3(BJ)": 2.4, "r²SCAN-D4": 3.8, "ωB97M(2)": 0.4, "CCSD(T)": 0.4}, "spread_across_methods_in_powers_of_ten": 3.4, "in_ωB97M-V": {"set_by": "the products' parting", "ΔH_kJ_per_mol": 190, "log10_of_the_prefactor_of_exp(−ΔH/RT)_per_s": 19.1}}, "400 °C": {"log10_of_the_rate_per_s": {"ωB97M-V": 4.4, "PBE0-D3(BJ)": 4.9, "r²SCAN-D4": 6.1, "ωB97M(2)": 3.2, "CCSD(T)": 3.2}, "spread_across_methods_in_powers_of_ten": 2.9, "in_ωB97M-V": {"set_by": "the products' parting", "ΔH_kJ_per_mol": 188, "log10_of_the_prefactor_of_exp(−ΔH/RT)_per_s": 19.0}}}, "species": [{"species": "TeMe(tBu)", "name": "(tert-butyl)(methyl)tellurium", "formula": "C5H12Te", "spin": "singlet", "starts_relaxed": {"by the learned potential": 24, "by DFT, until clearly higher": 1}, "in_PBE0-D3(BJ)": {"bonds_to_the_centre": [{"ligand": "Me", "count": 1, "distances_Å": {"Te–C": 2.136}, "bond_order": 1.0, "relaxed_force_constant_N_per_m": 223, "ligand's_intrinsic_charge_e": -0.15}, {"ligand": "tBu", "count": 1, "distances_Å": {"Te–C": 2.185}, "bond_order": 0.91, "relaxed_force_constant_N_per_m": 177, "ligand's_intrinsic_charge_e": -0.08}], "angles_degrees": {"C–Te–C": [97]}, "centre's_charge_e": {"intrinsic": 0.23, "Bader": 0.37}, "dipole_moment_D": 1.52, "highest_filled_level_eV": -5.62, "orbital_gap_eV": 5.12, "zero_point_energy_kJ_per_mol": 414.5, "entropy_at_298_K_J_per_mol_K": 394, "strongest_harmonic_infrared_bands_[cm⁻¹,km/mol]": [[1180, 63], [3021, 61], [3028, 63], [3100, 56], [3134, 32]], "atoms_Å": "Te 0.000 0.000 0.000; C 1.326 -1.399 0.920; H 2.345 -1.241 0.574; H 1.001 -2.416 0.715; H 1.276 -1.216 1.991; C -0.596 0.218 -2.902; C 0.245 -0.718 -2.049; C 1.707 -0.636 -2.448; C -0.266 -2.143 -2.159; H -0.247 1.251 -2.831; H -1.649 0.189 -2.616; H -0.528 -0.086 -3.953; H 2.087 0.383 -2.373; H 1.821 -0.970 -3.486; H 2.333 -1.281 -1.829; H 0.299 -2.828 -1.523; H -1.319 -2.214 -1.886; H -0.156 -2.492 -3.193"}}, {"species": "TeMe", "name": "methyltellurium", "formula": "CH3Te", "spin": "doublet", "⟨S²⟩_in_ωB97M-V": 0.753, "starts_relaxed": {"by the learned potential": 16, "by DFT, until clearly higher": 3}, "in_PBE0-D3(BJ)": {"bonds_to_the_centre": [{"ligand": "Me", "count": 1, "distances_Å": {"Te–C": 2.135}, "bond_order": 1.03, "relaxed_force_constant_N_per_m": 219, "ligand's_intrinsic_charge_e": -0.12}], "centre's_charge_e": {"intrinsic": 0.12, "Bader": 0.19}, "centre's_intrinsic_spin_population": 1.0, "dipole_moment_D": 1.29, "highest_filled_level_eV": -5.91, "orbital_gap_eV": 2.19, "zero_point_energy_kJ_per_mol": 91.1, "entropy_at_298_K_J_per_mol_K": 263, "strongest_harmonic_infrared_bands_[cm⁻¹,km/mol]": [[441, 16], [544, 4], [1250, 7], [1456, 10], [3070, 5]], "atoms_Å": "Te 0.000 0.000 0.000; C -0.967 1.304 1.387; H -1.546 2.053 0.854; H -0.231 1.764 2.041; H -1.639 0.683 1.980"}}, {"species": "tBu", "name": "tert-butyl radical", "formula": "C4H9", "smiles": "C[C](C)C", "spin": "doublet", "⟨S²⟩_in_ωB97M-V": 0.754}], "run_times": ["search over shapes, conformers and spins, with the learned potential OrbMol-v2, 3 runs (5 to 18 atoms): 9 to 44 s each on 4 vCPUs (AMD EPYC).", "PBE0-D3(BJ) relaxations and vibrations, in the DFT code (18 atoms): 128 s on 8 vCPUs (AMD EPYC).", "single points in four functionals, with PBE0's charges and bond orders, in the DFT code (18 atoms): 108 s on 8 vCPUs (AMD EPYC).", "PBE0-D3(BJ) relaxations and vibrations, in the DFT code, 2 runs (5 to 13 atoms): 42 to 118 s each on 4 vCPUs (AMD EPYC).", "single points in four functionals, with PBE0's charges and bond orders, in the DFT code, 2 runs (5 to 13 atoms): 39 to 47 s each on 4 vCPUs (AMD EPYC).", "PBE0 single points without and with spin–orbit coupling, in the DFT code, 3 runs (5 to 18 atoms): 15 to 26 s each on 4 vCPUs (AMD EPYC).", "CCSD(T) in a triple-zeta basis, and MP2 in a quadruple-zeta one, in the DFT code (18 atoms): 257 s on 16 vCPUs (AMD EPYC).", "CCSD(T) in a triple-zeta basis, and MP2 in a quadruple-zeta one, in the DFT code, 2 runs (5 to 13 atoms): 40 to 83 s each on 8 vCPUs (AMD EPYC).", "PBE0-D3(BJ) single points of the two unrelaxed fragments, in the DFT code (5 atoms): 10 s on 4 vCPUs (AMD EPYC)."]}